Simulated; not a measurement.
{"formula": "SrCu2SiSe4", "space_group": "I222", "property": "electronic permittivity and Born charges", "method": {"name": "HSE06 perturbation theory, with the ions held, on the structure from r²SCAN", "program": "dft", "known_error": "In our tests of HSE06 on 19 crystals without moments, the electronic permittivity was typically 2% from the measured one, and at worst 35% too low."}, "notes": ["The indices and the reflectance, at normal incidence, hold well below the gap and above the vibrations, and the polarisability is by Clausius and Mossotti's relation. A single permittivity is a mean over directions, and the single index and the reflectance follow from the mean electronic permittivity. The principal indices are listed lowest first, and the birefringence is their spread.", "Tensors have x along a and y in the plane of a and b, and a Born tensor is that of the atom at its site's listed position, with a row for each direction of the field.", "The remaining notes are on the crystal's structure and ground state.", "r²SCAN puts Cu's and Ag's filled d levels too high, so such a compound's gap is typically 0.6 to 1.1 eV too narrow, and can close."], "caution": "Some of these results are doubtful; see the notes after them.", "values": {"electronic_permittivity": 6.29, "refractive_index": 2.51, "principal_refractive_indices": [2.437, 2.474, 2.611], "birefringence": 0.174, "reflectance_below_the_gap": 0.185, "electronic_polarisability_Å3_per_formula_unit": 28.7, "electronic_permittivity_tensor": [[6.82, 0, 0], [0, 6.12, 0], [0, 0, 5.94]], "born_charges_e": [{"site": "Sr", "mean": 2.7, "tensor": [[2.22, 0, 0], [0, 2.87, 0], [0, 0, 3.01]]}, {"site": "Cu", "mean": 0.94, "tensor": [[1.01, 0.16, 0], [0.26, 1.11, 0], [0, 0, 0.69]]}, {"site": "Si", "mean": 2.55, "tensor": [[2.93, 0, 0], [0, 2.07, 0], [0, 0, 2.64]]}, {"site": "Se", "mean": -1.78, "tensor": [[-1.79, -0.55, -0.04], [-0.29, -1.79, -0.24], [0.15, -0.26, -1.76]]}]}, "structure": {"cell": {"a": 6.501, "b": 7.235, "c": 8.02}, "sites": [["Sr", "2a", 0, 0, 0], ["Cu", "4j", 0, 0.5, 0.1636], ["Si", "2c", 0, 0, 0.5], ["Se", "8k", 0.2045, 0.1816, 0.6646]], "relaxed_in": "r²SCAN", "starting_structure": "a calculated one, made by putting other elements into a structure from the Materials Project or the Crystallography Open Database and relaxing it with the learned potential PET-OMat"}, "ground_state": {"method": "r²SCAN", "program": "dft", "energy_above_hull_meV_per_atom": 45, "magnetic_order": "none"}, "notes_on_the_results": {"notes": ["Those differ slightly, which adds to the error of any difference between the runs, and can by itself fail a check.", "The field's k-mesh was a little too coarse. So HSE06's response is corrected by two thirds of the change that r²SCAN shows from that mesh to a converged one, since HSE06's electronic permittivity changed by about that share in our tests. Uncorrected, the mean electronic permittivity is 6.13.", "Where the gap without exact exchange is narrow or closed, as it is here, HSE06's electronic permittivity can be far off.", "The structure's stability wasn't tested in HSE06. In r²SCAN a vibration at Γ is imaginary, at 38i cm⁻¹.", "The remaining notes are on the crystal's structure and ground state.", "Another structure of this formula, one from our own calculations in space group Ama2, lies 42 meV per atom below the crystal."]}, "run_times": {"this_property": ["HSE06 single point (8 atoms, 45 k-points): 36 s on 16 vCPUs (Intel Xeon).", "HSE06 DFPT permittivity and Born charges with their ground state (8 atoms, 45 k-points): 22 min on 16 vCPUs (Intel Xeon).", "r²SCAN DFPT permittivity and Born charges with their ground state (8 atoms, 45 k-points): 5.2 min on 4 vCPUs (Intel Xeon).", "r²SCAN DFPT permittivity and Born charges with their ground state (8 atoms, 6×6×6 k-mesh, 9×9×9 k-mesh for the density and further k-points of its own for the field's response): 84 s on 16 vCPUs (AMD EPYC).", "Together these used 6.8 vCPU-hours."]}}